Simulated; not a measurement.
{"formula": "RbFeTiS3", "space_group": "Cmcm", "property": "orbital make-up of the electronic states", "method": {"name": "r²SCAN, with Löwdin's projections of the states", "program": "our DFT code", "known_error": "In our tests on 61 crystals, our DFT code and VASP agreed within 0.05 eV on a centre and 1 point on a share nine times in ten, but another choice of orbitals often changes a share by 10 to 60% of itself, and typically moves a centre by 0.1 eV, or by 0.3 for an early metal's d and 0.7 for a metal's p."}, "notes": ["Our DFT code projects the states on free atoms' orbitals, made orthogonal by Löwdin's method, and our own script averages over energy, so counts and shares are approximate.", "A shell's centre is the mean energy of the middle 80% of its filled states, over all its element's atoms, and its marks are the means around their 10% and 90% points. Its count includes its share of the bonds, so a formally empty shell has one too.", "Energies are from the valence-band top, and states are counted down to −12 eV, or −17 for Rb 4p, Ti 3d and S 3p. A shell may have gaps between its marks, so its centre is a mean and needn't be a level. Weight in a distant band can pull a mark far out, and the centre too.", "The shares of the highest filled and the lowest empty state are means over any states that are degenerate with them. Those within 0.3 eV can differ, since a flatter band nearby can outweigh that state.", "The rest of the states lies in shells that aren't named, such as most elements' outer s, or in no orbital, as between the atoms. Most metals' empty p shells aren't projected on, so their neighbours' counts and shares take in part of that weight.", "These states are calculated without spin–orbit coupling, which would split Rb 4p.", "The remaining notes are on the crystal's structure and ground state.", "r²SCAN's large moments can open a gap in a chalcogenide or pnictide of Fe, Co or Ni that is really a metal, as FeSe is, though a real gap may also be over twice as wide.", "r²SCAN can choose the wrong magnetic order, or give one to a crystal that really has none.", "r²SCAN puts the magnetic metals Cr, Fe and Co too low in energy beside many of their compounds, so this crystal's energy above the hull may be too high."], "structure": {"cell": {"a": 3.63, "b": 14.968, "c": 9.529}, "sites": [["Rb", "4c", 0, 0.255, 0.25], ["Fe", "4c", 0, 0.5286, 0.25], ["Ti", "4a", 0, 0, 0], ["S", "4c", 0, 0.9382, 0.25], ["S", "8f", 0, 0.3895, 0.5522]], "relaxed_in": "r²SCAN", "starting_structure": "a calculated one from the Alexandria database"}, "values": {"filled_shells": {"Rb 4p": {"electrons_per_atom": 6.0, "centre_eV": -11.97, "lower_mark_eV": -12.4, "upper_mark_eV": -11.8}, "Fe 3d": {"electrons_per_atom": 6.5, "centre_eV": -3.58, "lower_mark_eV": -5.5, "upper_mark_eV": -0.9}, "Ti 3d": {"electrons_per_atom": 2.8, "centre_eV": -2.78, "lower_mark_eV": null, "upper_mark_eV": -0.2}, "S 3p": {"electrons_per_atom": 4.8, "centre_eV": -4.0, "lower_mark_eV": -5.8, "upper_mark_eV": -2.0}}, "shares_within_0.3_eV_of_the_valence_band_top_percent": {"Ti 3d": 46, "Fe 3d": 40, "S 3p": 8, "the rest": 6}, "shares_within_0.3_eV_of_the_conduction_band_bottom_percent": {"Ti 3d": 50, "Fe 3d": 34, "S 3p": 10, "the rest": 6}, "shares_of_the_highest_filled_state_percent": {"Ti 3d": 53, "Fe 3d": 36, "S 3p": 6, "the rest": 5}, "shares_of_the_lowest_empty_state_percent": {"Ti 3d": 67, "Fe 3d": 14, "S 3p": 9, "the rest": 10}}, "ground_state": {"method": "r²SCAN", "program": "our DFT code", "energy_above_hull_meV_per_atom": 1, "magnetic_order": "antiferromagnetic"}, "notes_on_the_results": {"notes": ["Part of Ti 3d lies far down, among the s bands, which pull its lower mark down to −7.4 eV, so that isn't given as a value.", "The highest energy at which Rb 4p holds most of the states is −11.69 eV, and the next band begins 5.05 eV above that."]}, "run_times": {"this_property": ["Our DFT code, r²SCAN single point with density of states (24 atoms, 48 k-points, 384-point k-mesh for the density of states, spin-polarised): 79 s on 16 vCPUs (AMD EPYC)."]}}